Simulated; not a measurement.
{"formula": "Sc2Si2O7", "space_group": "C2/m", "property": "a calculation that gave no result", "of": {"calculation": "a search for hops corrected by DFT", "settings": {"ion": "Sc", "by": "vacancy", "directions": 1}}, "method": {"name": "a search for hops corrected by DFT, for the crystal as relaxed in r²SCAN", "program": "UPET 0.3.1, and the DFT code"}, "notes": ["The remaining notes are on the crystal's structure and ground state.", "The gap in r²SCAN is typically 20 to 30% too narrow, by our tests."], "structure": {"cell": {"a": 6.514, "b": 8.5, "c": 4.688, "beta": 102.81}, "sites": [["Sc", "4g", 0, 0.3097, 0], ["Si", "4i", 0.2239, 0, 0.408], ["O", "2c", 0, 0, 0.5], ["O", "4i", 0.3939, 0, 0.7204], ["O", "8j", 0.2359, 0.1575, 0.2131]], "relaxed_in": "r²SCAN", "starting_structure": "a measured one from the Crystallography Open Database"}, "ground_state": {"method": "r²SCAN", "program": "dft", "energy_above_hull_meV_per_atom": 0, "magnetic_order": "none"}, "notes_on_the_results": {"notes": ["No barrier is given for Sc by vacancies, since DFT didn't settle the saddle in 10 steps from the learned potential's structure. The search ran in the learned potential PET-MAD, in a supercell of 55 atoms that repeats every 8.5 Å, with the crystal's lattice held. The vacancy is made by removing Sc³⁺, against a uniform background charge. A real vacancy may take a lower charge than that. As the potential relaxes it in this supercell, without DFT, the vacancy can rest in several forms. The lowest turned up only along one of the paths, and is on a single site (1 atom of O has moved 1.1 Å). Another, which is 0.83 eV higher, is on a single site. In r²SCAN, the plain vacancy is the lowest, and the form that turned up along a path is 0.01 eV higher. As DFT relaxed the form that turned up along a path, an atom moved 0.8 Å, so its energy may be another form's. Energies are counted from the vacancy's lowest form, and the potential's values, in the same supercell, are in brackets. Those come from structures that the potential relaxed and DFT didn't. The hops calculated in r²SCAN are one of 4.69 Å along c, with its saddle at 2.01 eV (2.90); one of 3.41 Å in the ab plane, at 2.26 eV (3.06); one of 5.35 Å along ⟨110⟩, at 4.09 eV (4.05). DFT's steps broke off before they had settled the saddle at 4.09 eV, so that energy is only the last step's, and is no result. The potential's own energies, on structures that it relaxed and DFT didn't, give 2.90 eV in this supercell. Taken as they stand, DFT's give a path along c at 2.01 eV. That figure comes from a run that broke down, so it is no result. The potential's own figures are also in doubt, since the vacancy's forms shift against each other by 3.29 eV between supercells of 55 and 275 atoms. Within one search, any second potential only recalculates the energies, with no atom moved, and its figures aren't given here."]}, "run_times": {"this_calculation": ["The learned potential PET-MAD, relaxations and nudged elastic bands for a vacancy's hops (54 atoms, at least 4 paths, minima and saddles relaxed again with 274 atoms): 18 min on 16 vCPUs (Intel Xeon).", "The learned potential PET-MAD, finite-difference Hessian to precondition DFT's steps, 5 runs (54 atoms): 37 to 42 s each on 4 vCPUs (AMD EPYC), summing to 3.3 min.", "r²SCAN single point, 41 runs (54 atoms, 1 k-point, charged cell): 6 to 12 s each on 4 vCPUs (AMD EPYC), summing to 5.2 min.", "Together these used 5.3 vCPU-hours."]}}